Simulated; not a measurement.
{"formula": "BaCa2La", "space_group": "R3m", "property": "optical response and colour of a metal", "method": {"name": "r²SCAN", "program": "dft", "known_error": "In our tests on 21 metals, its reflectance near 633 nm missed the measured one by 4 percentage points in the median, but by 19 to 28 in copper, TiN and AuAl₂, and in an earlier test by 38 in VN."}, "notes": ["The spectrum is that of independent particles, without local fields or spin–orbit coupling. The free electrons' damping isn't calculated, but taken as 0.1 eV. The transitions between bands are smeared by 0.1 eV, and their lifetimes, which would smooth peaks and dips, are left out.", "A reflectance is a flat surface's at normal incidence, and the colour is that of its mirror reflection in daylight. They and ε are means over polarisations. The film is free-standing and has that mean ε, and the sunlight is AM1.5G. The sphere is far smaller than the wavelength, and a value for a range is a mean over photon energy.", "These are the figures of the magnetic order that is given, and can change much with that order. The plasma energy and colour can be far off if the moments are false. r²SCAN misplaces the f levels of La, so the transitions from or to them are unreliable.", "The lowest plasmon is taken as the first energy at which ε₁ rises through zero with an ε₂ under 2, or under 5 if that zero is sharp. The strongest peak of energy loss can lie far higher. Over 8 eV ε₁ often grazes zero, so the plasmon can be many eV wide, and another zero could have counted. Its energy hasn't been tested against measurement.", "The remaining notes are on the crystal's structure and ground state.", "r²SCAN can give a metal moments that are too large, or that the real one lacks, and can choose the wrong order."], "structure": {"cell": {"a": 4.013, "c": 39.864}, "sites": [["Ba", "3a", 0, 0, 0], ["Ca", "3a", 0, 0, 0.246], ["Ca", "3a", 0, 0, 0.4222], ["La", "3a", 0, 0, 0.8334]], "relaxed_in": "r²SCAN", "starting_structure": "a calculated one from the Alexandria database"}, "values": {"unscreened_plasma_energy_of_free_electrons_eV": 1.26, "least_unscreened_plasma_energy_over_polarisations_eV": 0.68, "polarisation_of_plasmon_and_onset": "across c", "lowest_plasmon_eV": 8.5, "interband_onset_eV": null, "reflectance_percent": {"450 nm": 60, "550 nm": 57, "633 nm": 59, "650 nm": 59}, "permittivity_at_633_nm": {"ε1": -6.6, "ε2": 15}, "interband_ε2": {"0.5 eV": 59, "0.75 eV": 32, "1 eV": 31, "1.25 eV": 24, "1.5 eV": 20, "2 eV": 14, "3 eV": 4.2, "5 eV": 2.2}, "plasmonic_quality_−ε1/ε2_at_633_nm": 0.45, "colour_CIELAB": {"L*": 81, "a*": 1, "b*": -1, "C*": 2}, "sunlight_absorbed_by_an_opaque_piece_percent": 42, "daylight_through_a_10_nm_film_percent": 36, "width_of_hyperbolic_range_eV": 0.0, "absorption_of_a_small_sphere_in_water_um2_per_um3": {"400 to 700 nm": 35, "700 to 1350 nm": 6.3}, "mean_interband_ε2_from_800_to_2500_nm": 31}, "ground_state": {"method": "r²SCAN", "program": "dft", "energy_above_hull_meV_per_atom": 58, "magnetic_order": "ferromagnetic"}, "notes_on_the_results": {"notes": ["The free electrons' plasma energy is 1.26 eV (1.5 across c and 0.7 along c). The plasmon is given for light polarised across c, where the crystal conducts best. That polarisation's ε₁ first rises through zero at 0.17 eV, but with an ε₂ of 41 that is too damped to count as a plasmon. The lowest zero that is sharp, or has little loss, is the plasmon at 8.50 eV. By axis, the lowest plasmons are: none under 8 eV (a zero at 0.17 eV is too damped) across c and 5.19 eV (a zero at 0.71 eV is too damped) along c.", "Up to 8 eV, the mean ε₂ of the transitions between bands has local peaks of 60 at 0.5 eV and 2.8 at 6.0 eV. For light polarised across c, the ε₂ of the transitions between bands is already over 1 at 0.3 eV, the lowest energy that is looked at, so no onset is given. A clear window, in which it stays under 1 just above the plasmon, is looked for only where the plasmon lies under 5 eV.", "At 633 nm, depending on the polarisation, it reflects 61% across c and 57% along c, a contrast of 4 points.", "Between 0.5 and 5 eV, a small sphere of it in water absorbs with its most prominent peak at 3.64 eV, where its cross-section for each volume is 115 μm² per μm³ and ε is −2.4 + 2.9i for the polarisation that absorbs most. The sphere's plasmon needs ε₁ near −3.5 and a small ε₂.", "From 5.19 eV to 6.01 eV, ε₁ is negative for one polarisation and positive for another, and that is the widest of several such stretches. But to count as hyperbolic it has to be larger in size than ε₂ in both, and no such range is 0.05 eV wide. Within that stretch it comes nearest at 5.84 eV, where ε is −0.41 + 2.2i across c and 0.48 + 2.5i along c."]}, "run_times": {"this_property": ["r²SCAN single point with independent-particle optics (4 atoms, 1,352 k-points, 97 bands, k·p interpolation between the k-points, spin-polarised): 3.2 min on 16 vCPUs (Intel Xeon)."]}}